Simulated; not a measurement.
{"formula": "Sn5TeSe4", "space_group": "C2/m", "property": "relaxed structure and formation energy", "method": {"name": "r²SCAN+rVV10", "program": "our DFT code", "known_error": "On compounds with a large volume per atom in our tests, it missed measured formation enthalpies by 0.06 eV per atom and volumes by 1.7% on average. Its competing phases and elements may have used any of our builds. Put on one zero, their energies agreed within 0.13 meV per atom in nine of ten, but about one magnetic run in fifty ended in another state."}, "notes": ["A learned potential took the relaxation's first steps, and DFT finished it. No distortion of lower symmetry was looked for, except any that an order of spins or orbitals brings, so the crystal may be unstable against one.", "The values with spin–orbit coupling rest on a further run, with no atom moved. All the others leave it out. In our tests on six compounds, our DFT code and VASP differed by 0.01 eV per atom on average in the coupling's effect on the formation energy.", "The hull is built from a list of measured and predicted phases of these elements, in the same method. Most of those were relaxed by a learned potential and then loosely by DFT, which in a few left the potential's cell as it was.", "A label such as Sn1 counts that element's sites, in the structure's order.", "The formation energy is relative to grey Sn, trigonal Te and trigonal Se.", "Our list of phases has no other structure of this formula, so none was compared.", "Its two gaps alone don't show whether spin–orbit coupling has inverted the bands."], "caution": "Some of these results are doubtful; see the notes after them.", "structure": {"cell": {"a": 14.183, "b": 4.281, "c": 10.487, "beta": 119.41}, "sites": [["Sn", "2a", 0, 0, 0], ["Sn", "4i", 0.2036, 0, 0.8088], ["Sn", "4i", 0.3947, 0, 0.6088], ["Te", "2c", 0, 0, 0.5], ["Se", "4i", 0.2032, 0, 0.2926], ["Se", "4i", 0.4067, 0, 0.1067]], "relaxed_in": "r²SCAN+rVV10", "before_relaxation": {"source": "a calculated one from the Alexandria database", "space_group": "C2/m", "cell": {"a": 14.353, "b": 4.331, "c": 10.61, "beta": 119.48}, "sites": [["Sn", "2a", 0, 0, 0], ["Sn", "4i", 0.2042, 0, 0.8086], ["Sn", "4i", 0.3951, 0, 0.6086], ["Te", "2c", 0, 0, 0.5], ["Se", "4i", 0.2033, 0, 0.294], ["Se", "4i", 0.4055, 0, 0.1055]]}}, "values": {"formation_energy_eV_per_atom": -0.399, "energy_above_hull_meV_per_atom": 40, "cohesive_energy_eV_per_atom": 3.46, "band_gap_eV": 0.0, "states_at_fermi_level_per_eV_per_atom": 0.006, "unenhanced_sommerfeld_coefficient_mJ_per_K2_per_mol_of_atoms": 0.013, "density_g_per_cm3": 6.21, "volume_Å3_per_atom": 27.74, "magnetic_order": "none", "formation_energy_with_spin_orbit_eV_per_atom": -0.388, "band_gap_with_spin_orbit_eV": 0.15, "dimensions_of_bonding": 3, "is_polar": false, "nearest_neighbours_Å": {"Sn–Se": 2.93, "Sn–Te": 3.11}, "neighbours": {"Sn1": "6 Se at 3.01 Å [SnSe₆ octahedron]", "Sn2": "5 Se (2 at 2.97, 2 at 3.03 and 1 at 3.04 Å) and 1 Te at 3.11 Å [SnSe₅Te octahedron, angles 87 to 94°]", "Sn3": "4 Se (1 at 2.93, 2 at 3.00 and 1 at 3.09 Å) and 2 Te at 3.13 Å [SnSe₄Te₂ octahedron, angles 86 to 93°]", "Te": "6 Sn (2 at 3.11 and 4 at 3.13 Å)", "Se1": "6 Sn at 2.97 to 3.09 Å", "Se2": "6 Sn at 2.93 to 3.04 Å"}, "lowest_mixture_of_other_formulas": [{"formula": "SnSe", "space_group": "Pnma", "share_of_atoms": 0.8, "formation_energy_eV_per_atom": -0.478, "structure_is_from": "the Materials Project"}, {"formula": "SnTe", "space_group": "Fm-3m", "share_of_atoms": 0.2, "formation_energy_eV_per_atom": -0.283, "structure_is_from": "the Materials Project"}], "energy_above_that_mixture_meV_per_atom": 40}, "measured": ["Measured on SnSe0.8Te0.2 (alloy, Pnma): optical gap 0.6 eV (298 K, Te content approximately 20%, near solubility limit)."], "notes_on_the_results": {"notes": ["The states at the Fermi level are averaged over about 0.1 eV. The mesh of k-points doesn't resolve so few, so they and the Sommerfeld coefficient are only rough.", "Through its 6 Se, Sn1 shares edges with 12 Sn, and corners with 6 Sn (Sn–Se–Sn 173 to 175°). Through its 1 Te and 5 Se, Sn2 shares edges with 12 Sn, and corners with 6 Sn (Sn–Se/Te–Sn 175 to 180°). Through its 2 Te and 4 Se, Sn3 shares edges with 12 Sn, and corners with 6 Sn (Sn–Se/Te–Sn 173 to 180°).", "The relaxed crystal is itself among the listed phases, one from Alexandria.", "No moments survive from a start with parallel spins.", "Any gap is under 0.05 eV, as the valence and conduction bands touch or nearly do.", "Its bands, in r²SCAN+rVV10, touch or overlap only slightly, and that functional can close a real gap."]}, "run_times": {"relaxation_and_ground_state": ["The learned potential PET-MAD, first guess at the structure, which DFT may not use (10 atoms): 12 s on 4 vCPUs (AMD EPYC).", "Our DFT code, r²SCAN+rVV10 single point (10 atoms, 36 k-points, spin-polarised): 15 s on 4 vCPUs (AMD EPYC).", "Our DFT code, r²SCAN+rVV10 single point (10 atoms, 144 k-points): 7 s on 16 vCPUs (AMD EPYC).", "Our DFT code, r²SCAN+rVV10 relaxation, 2 runs (10 atoms): 10 s (81 k-points, 5 steps) and 12 s (144 k-points, 4 steps) on 16 vCPUs (AMD EPYC).", "Our DFT code, r²SCAN+rVV10 single point with band energies, 3 runs (10 atoms, 108 k-points): from 10 s (bands at 60 k-points) to 13 s (bands at 141 k-points) on 16 vCPUs (AMD EPYC), summing to 35 s.", "Our DFT code, r²SCAN+rVV10 single point with band energies (10 atoms, 108 k-points, bands at 12 k-points): 19 s on 4 vCPUs (AMD EPYC).", "Our DFT code, r²SCAN+rVV10 single point with density of states (10 atoms, 81 k-points, 648-point k-mesh for the density of states): 14 s on 16 vCPUs (AMD EPYC).", "Our DFT code, r²SCAN+rVV10+SOC single point with density of states (10 atoms, 81 k-points, 648-point k-mesh for the density of states): 39 s on 16 vCPUs (AMD EPYC).", "Our DFT code, r²SCAN+rVV10+SOC single point with band energies, 2 runs (10 atoms, 81 k-points): 23 s (bands at 12 k-points) and 51 s (with a search for the band edges over many further k-points) on 16 vCPUs (AMD EPYC).", "Together these used 54 vCPU-minutes."]}}